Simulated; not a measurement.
{"property": "binding of a point defect to a dislocation", "host": "GaN", "host_structure": "wurtzite", "dislocation": "perfect basal screw dislocation", "burgers_vector": "1/3⟨11-20⟩, 3.18 Å long", "line": "⟨11-20⟩", "form": "shuffle set, in the middle of a six-membered ring (rings as seen along the line)", "defect": "Y in place of Ga", "series": ["Substitutes for Ga, and its vacancy, at the perfect basal screw dislocation (shuffle set) in GaN, by defect", "Y in place of Ga at the dislocations of GaN, by dislocation"], "definition": "The defect's energy in the perfect crystal less that at its best place found at the core, each over the same cell without it, so that a positive value means attraction. The defect is defined by the atoms added and removed, and may take any shape. The main value has the Fermi level at the middle of each method's own gap, and on each side the charge that HSE06 makes stable there, among those found. The cores' own bands keep their filling.", "cell": "A periodic cell of 576 atoms, 12.7 Å long along the line, has two straight dislocations of opposite sign. Each lies 16 Å from the nearest other, and the cell was strained to cancel its mean stress, except along the line. They were begun undissociated, and the cell is too small for widely split partials. One dislocation takes the defect.", "method": "Plane-wave PAW DFT in our DFT code, at 0 K, with no vibrations or spin–orbit coupling. Every run has a cutoff of 330 eV (the middle of its fade, and below the program's default for many elements) and Gaussian smearing of 0.01 eV. r²SCAN relaxed the structures, at its own lattice. The values in HSE06 and a dielectric-dependent r²SCAN hybrid (18.4% exact exchange, which is 1/ε∞ in r²SCAN) are single points on those. Each supercell's energy follows our DFT code's search for lower electronic states, magnetic ones included. The reference is a perfect supercell of 576 atoms with the same length along the line. Forces are under 0.02 eV/Å, at the k-point (¼, ¼, ¼). Charged cells have Kumagai and Oba's correction, with r²SCAN's static permittivity (a mean of 9.9), and the two cells are aligned by the potential at the atoms farthest from the cores. A charge counts only where our own test finds its carriers bound to the defect, and not spread through the cell or along a core. A carrier that only a hybrid's own relaxation would trap is missed.", "search": "At the core the learned potential PET-MAD made 57 relaxations, from unlike sites and from random leaps. At each charge of the main search another learned potential relaxed 34 starts. DFT relaxed 9 structures: the lowest of those and some sites picked for their strain or bonding, and at other charges its own lowest and some with a bond opened. The perfect crystal was searched likewise, with 3 in DFT.", "known_errors": "This kind of calculation missed its small check against measurements. In Si, r²SCAN binds neutral O 44% and neutral B 90% more strongly than measured, and neutral Au 53% more weakly, though measurements average over sites. A weaker check of sites, mostly against images of nitride alloys, passed with 9 of 10: in eight cases in GaN, AlN and diamond (four from one experiment) r²SCAN puts the solute on the observed side of the core, as its size alone would, and in GaN it picks the dislocation that gathers more Al, but not the one that gathers more Mg. Binding energies in other hosts, and the charge levels, are unchecked. In 15 repeats, a cell with 1.8 times the atoms changed r²SCAN's binding by 0.025 eV (3%) on average, and by up to 0.08 eV (20%) for a charged dopant in GaAs. In 5, a longer line changed it by 0.016 eV (1%) on average. In 29 random cases, two searches from different seeds, one twice as wide and neither with exchanges of atoms, gave main values within 0.05 eV in 25. For a vacancy and an interstitial in SiC they differed by 0.6 and 0.7 eV (19 and 66%). In 6 cases the energy at some charge differed by over 0.1 eV, so the other charges and the levels are less sure. On 67 bindings in 14 semiconductors, r²SCAN in VASP differed by 0.024 eV (2%) on average, and at most by 0.18 eV (43%), for Cu in InP. That leaves out five in which VASP ended in another spin state, and those in which it gave no value. In 58 tests of r²SCAN, PBEsol and RPBE on small cells, these settings gave forces within 0.5% of those at 600 eV with the default cores.", "charge": {"at_the_core": 0, "in_the_perfect_crystal": 0}, "binding_energy_eV": {"r²SCAN": 1.73, "HSE06": 1.72, "dielectric-dependent r²SCAN hybrid": 1.8}, "agreement": "All find attraction. They span 0.08 eV, or 5% of their mean size.", "by_charge": {"+2": {"r²SCAN at the core": "leaves holes in a band", "r²SCAN in the perfect crystal": "leaves holes in a band"}, "0": {"r²SCAN at the core": "4 N at 2.24–2.27 Å, 0.0 μB", "r²SCAN in the perfect crystal": "4 N at 2.18–2.20 Å, 0.0 μB", "binding_eV": {"r²SCAN": 1.73, "HSE06": 1.72}}, "−2": {"r²SCAN at the core": "leaves electrons in a band", "r²SCAN in the perfect crystal": "leaves electrons in a band"}}, "charge_levels": {"about": "Transitions between the charges that count, in eV above the perfect crystal's valence edge, so with no shallow, hydrogen-like ones. HSE06 has only the charges that r²SCAN makes stable in or near its gap, at the core or in the crystal. The core's are given only within the window in which the clean core stays neutral, as judged by the clean array's bands and by opening a bond to trap two carriers, with like trials of one. Here it's narrowed by a deeper trap, which separate runs found by relaxing a guest's charged form without the guest.", "r²SCAN": {"crystal's_gap": 2.37, "in_the_perfect_crystal": "none found", "window": [0.16, 2.15], "at_the_core": "none found", "binding_eV_with_the_Fermi_level_at_the_window's_ends": [1.73, 1.73]}, "HSE06": {"crystal's_gap": 3.21, "in_the_perfect_crystal": "none found", "window": [0.24, 2.98], "at_the_core": "none found", "binding_eV_with_the_Fermi_level_at_the_window's_ends": [1.72, 1.72]}}, "by_place": {"about": "r²SCAN's binding at each unlike place that it relaxed, with the charge 0 there and in the perfect crystal.", "columns": ["x from the core's middle (Å)", "y", "the clean site's volume (% over the crystal's)", "nearest atoms", "binding (eV)"], "rows": [[0.9, -0.8, 2.1, "4 N at 2.24–2.27 Å", 1.73], [-1.8, -0.7, 0.2, "5 N at 2.19–2.65 Å", 1.41], [-0.7, 1.7, 2.1, "5 N at 2.21–2.65 Å", 1.39], [2.0, 1.7, -0.8, "4 N at 2.18–2.23 Å", 0.41], [-9.1, 6.9, 0.0, "4 N at 2.18–2.20 Å", 0.01, "between the dislocations"]]}, "structures_in_r²SCAN": {"about": "Of the main states. Atoms are given in Å from the guest, with z along the line, and at the core y normal to (0001). The crystal's nearest neighbours are 1.95 Å apart. A Löwdin charge depends on its basis, and suits only a comparison of the two places.", "clean_core": {"period_ang": 3.18, "in_6.37_ang_of_line": {"rings_of_3_4_5_or_7_atoms": {}, "atoms_without_their_four_usual_neighbours": {}}, "shortest_and_longest_bonds_ang": {"Ga–N": [1.9, 2.14]}, "least_and_greatest_bond_angle_deg": [91, 130]}, "at_the_core": {"ang_from_the_core's_middle": 1.2, "clean_site's_Voronoi_volume_percent_over_the_crystal's": 2.1, "clean_site's_neighbours": {"N": 4}, "electron's_potential_energy_at_the_clean_site_over_the_far_atoms'_eV": -0.34, "nearest_atoms": "4 N at 2.24–2.27 Å", "ang_off_its_site": 0.11, "host_atoms_that_moved_over_0.3_bonds": 0, "Lowdin_charge_e": 1.13, "moment_added_to_the_cell_muB": 0.0, "atoms": ["Y 0.00 0.00 0.00", "N 1.23 -0.69 1.74", "N 1.15 -0.76 -1.78", "N -1.91 -0.72 -0.99", "N 0.09 2.11 0.84", "N -1.60 -0.63 2.23", "Ga -2.82 0.01 0.50", "Ga 1.05 2.65 -0.81", "N 0.05 1.86 -2.36", "Ga 1.12 -2.60 1.45", "N 0.11 -3.18 -0.23", "Ga 0.18 0.00 3.22", "Ga 2.91 -0.04 -1.43", "Ga -1.77 -2.63 -0.69", "Ga 0.10 -0.08 -3.25", "N -2.72 1.91 -0.07", "Ga 1.09 -2.65 -1.83", "Ga -1.72 2.61 1.42", "Ga 2.97 -0.01 1.82"]}, "in_the_perfect_crystal": {"nearest_atoms": "4 N at 2.18–2.20 Å", "ang_off_its_site": 0.07, "host_atoms_that_moved_over_0.3_bonds": 0, "Lowdin_charge_e": 1.07, "moment_added_to_the_cell_muB": 0.0, "relaxation_volume_from_the_cell's_pressure_ang3": 11.4, "atoms": ["Y 0.00 0.00 0.00", "N -1.05 -0.65 1.79", "N -1.05 -0.65 -1.79", "N 2.08 -0.65 0.00", "N -0.01 2.20 0.00", "N 0.00 -3.10 0.00", "Ga 1.90 -2.57 0.00", "Ga -0.96 -2.57 1.65", "Ga -0.96 -2.57 -1.65", "Ga -0.02 0.06 -3.24", "Ga -0.02 0.06 3.24", "Ga 2.83 0.06 -1.61", "Ga 2.83 0.06 1.61", "Ga -2.82 0.06 -1.64", "Ga -2.82 0.06 1.64", "Ga 1.85 2.70 0.00", "Ga -0.94 2.70 1.61", "Ga -0.94 2.70 -1.61"]}}, "run_times": ["r²SCAN relaxation of the host alone in the dipole's cell, with a search for lower electronic states, in our DFT code (576 atoms): 417 s on 32 vCPUs (AMD EPYC).", "a search of a defect's sites and shapes, with the learned potential PET-MAD, 2 runs (576 atoms): 273 to 311 s each on 16 vCPUs (AMD EPYC).", "r²SCAN relaxation of the defect in the dipole's cell, with a search for lower electronic states, in our DFT code, 9 runs (576 atoms): 35 to 78 s each on one H100.", "relaxations with a learned potential, and not DFT, 6 runs (576 atoms): 3 to 7 s each on one shared H100.", "HSE06 single point of the defect in the dipole's cell, with a search for lower electronic states, in our DFT code (576 atoms): 61 s on one H100.", "HSE06 single point of the host alone in the dipole's cell, with a search for lower electronic states, in our DFT code (576 atoms): 57 s on one H200.", "r²SCAN relaxation of carriers that the clean core traps, in the dipole's cell, with a search for lower electronic states, in our DFT code, 4 runs (576 atoms): 450 to 2,179 s each on 32 vCPUs (AMD EPYC, Intel Xeon).", "dielectric-dependent r²SCAN hybrid single point of the defect in the dipole's cell, with a search for lower electronic states, in our DFT code (576 atoms): 78 s on one H100.", "dielectric-dependent r²SCAN hybrid single point of the host alone in the dipole's cell, with a search for lower electronic states, in our DFT code (576 atoms): 71 s on one H200.", "r²SCAN relaxation of the host alone in the perfect supercell, with a search for lower electronic states, in our DFT code (576 atoms): 513 s on 32 vCPUs (AMD EPYC).", "r²SCAN relaxation of the defect in the perfect supercell, with a search for lower electronic states, in our DFT code, 3 runs (576 atoms): 35 to 45 s each on one H100.", "HSE06 single point of the defect in the perfect supercell, with a search for lower electronic states, in our DFT code (576 atoms): 61 s on one H100.", "HSE06 single point of the host alone in the perfect supercell, with a search for lower electronic states, in our DFT code (576 atoms): 57 s on one H200.", "dielectric-dependent r²SCAN hybrid single point of the defect in the perfect supercell, with a search for lower electronic states, in our DFT code (576 atoms): 77 s on one H100.", "dielectric-dependent r²SCAN hybrid single point of the host alone in the perfect supercell, with a search for lower electronic states, in our DFT code (576 atoms): 70 s on one H200."]}